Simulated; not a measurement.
{"formula": "CrRh3", "space_group": "Pmmn", "property": "plasma frequency and Fermi velocity", "method": {"name": "r²SCAN", "program": "The DFT code and BoltzTraP2 26.3.1", "known_error": "In our tests on 28 metals, its plasma frequencies missed the measured ones by 13% in the median and were mostly too high, most of all in the magnets Fe and FeSn, at 1.7 and 2.6 times the measured."}, "notes": ["BoltzTraP2 interpolated the bands from 2880 irreducible k-points. The sums over the Fermi surface are at 300 K, without spin–orbit coupling. The plasma frequency is Drude's, unscreened. All electrons are taken to have one mean free path λ, which isn't calculated. Correlations that make electrons heavier are left out.", "These are the figures of the magnetic order that is given, and can change much with that order.", "The remaining notes are on the crystal's structure and ground state.", "r²SCAN puts the magnetic metals Cr, Fe and Co too low in energy beside many of their compounds, so one that has been made can seem unstable, most of all where that element is among its competing phases.", "r²SCAN can give a metal moments that are too large, or that the real one lacks, and can choose the wrong order."], "values": {"plasma_frequency_eV": 4.31, "rms_fermi_velocity_1e5_m_per_s": 2.96, "resistivity_times_mean_free_path_1e-16_ohm_m2": 8.57, "lowest_plasma_frequency_eV": 2.72, "highest_plasma_frequency_eV": 5.23, "resistivity_times_mean_free_path_along_best_axis_1e-16_ohm_m2": 5.91, "resistivity_times_mean_free_path_along_worst_axis_1e-16_ohm_m2": 18.3}, "structure": {"origin_choice": 2, "cell": {"a": 4.292, "b": 5.392, "c": 4.682}, "sites": [["Cr", "2a", 0.25, 0.25, 0.1699], ["Rh", "2b", 0.25, 0.75, 0.165], ["Rh", "4e", 0.25, 0.0024, 0.6682]], "relaxed_in": "r²SCAN", "starting_structure": "a calculated one from the Alexandria database"}, "ground_state": {"method": "r²SCAN", "program": "dft", "energy_above_hull_meV_per_atom": 46, "magnetic_order": "antiferromagnetic"}, "notes_on_the_results": {"notes": ["The plasma frequency is 5.23 eV along a, 4.58 along b and 2.72 along c, with a root mean square of 4.31. On their own k-mesh, these sums have 1.10 states per eV and atom at the Fermi level.", "The resistivity times λ is 5.91 × 10⁻¹⁶ Ω m² along a, 7.93 along b and 18.3 along c, with a harmonic mean of 8.57.", "The remaining notes are on the crystal's structure and ground state.", "The crystal lies 46 meV per atom above another structure of this formula, one from the Materials Project in space group Pm-3m."]}, "run_times": {"this_property": ["r²SCAN single point with band energies, 26 runs (16 atoms, 392 k-points, spin-polarised): from 39 s (bands at 272 k-points) to 87 s (bands at 208 k-points) on 16 vCPUs (Intel Xeon), summing to 26 min.", "BoltzTraP2, band interpolation and Boltzmann transport, 5 runs (16 atoms, 32 bands): from 6 s (416 irreducible k-points) to 65 s (2,880 irreducible k-points) on 4 vCPUs (Intel Xeon), summing to 1.7 min.", "Together these used 7.1 vCPU-hours."]}}